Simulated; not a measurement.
{"step": "CH3CH(CH3)OH* → CH3CH(CH2)OH* + H*", "covered_by": "(Cp)*, 3 in the cell, or 1.9 a nm²", "abbreviations": {"Cp": "cyclopentadienyl, C5H5"}, "face": "Rh(111)", "about": "Part of a network of reactions for the thermal atomic layer deposition of Rh on itself. The slab was cut from the crystal at rev-vdW-DF2's lattice (a = 3.811 Å), and is 6.6 Å thick, with its lowest 50% of atoms held. In rev-vdW-DF2's tests of this slab with Cl, CO and an adatom, a finer k-mesh than the energies' moved an energy of adsorption by up to 0.01 eV (0.6%), a wider cell (where the site was the same) by 0.04 eV (2.1%), and more held layers by 0.06 eV (3.0%), where the percentages are of those energies' mean size. The clean slab has no moment in rev-vdW-DF2, but r²SCAN+rVV10 has a magnetic state that is 3 meV an atom lower, which isn't used.", "method": "Plane-wave PAW DFT in our DFT code. rev-vdW-DF2 made the structures and vibrations, from starts that learned potentials proposed, and r²SCAN+rVV10, optB88-vdW and RPBE are single points on those structures. optB88-vdW is close kin to rev-vdW-DF2, so their agreement shows little. RPBE has no dispersion, so it binds large fragments too weakly, to the slab and to each other. A star marks what is adsorbed. Energies are electronic, with no zero-point energy unless they say so. PET-MAD ran with D3 dispersion. The slab is Rh100, with its lowest 50 atoms held, in a cell of 1.57 nm² by 25 Å, with a dipole correction. Its k-mesh is 2×2 shifted for structures and 3×3 for energies, which are extrapolated from a Gaussian smearing of 0.2 eV. Each energy had a search for lower electronic states. rev-vdW-DF2's also tested for a magnet, and the other methods have spin only where it found one. In a bond or a structure the slab's atoms are marked (s) and the layer's (l), and z is from the slab's highest atom under the layer alone. Atoms count as bonded within 1.22 times the sum of their covalent radii plus 0.1 Å, and hollows of different stacking aren't told apart. Wavenumbers are with the slab held still, so by the reduced mass the stretch of a bond to one of its atoms is too low, by up to about half where that atom is much the lighter. The layer is held still too, so the stretch of a heavy atom's bond to one of its light atoms can be several times too low. The layer's copies are spectators, and whatever the equation names is added to them. Every structure has that same count, which stay whole on the slab but are arranged anew, and its energy is taken against the layer alone, as its own search arranged it, which needn't be the lowest way. What is added can squeeze the spectators into the rest of a small cell, which can cost more than on a wide face at this coverage. Only a metal atom that is added, bare or in a complex, may bond to spectators, and not if one of its ligands is their like. Any other bond to one counts as another species, and so as another step. Whether such a layer would form, or last at a process's temperature, isn't tested here. Each reactant and product is at its lowest found, in a cell of its own with the whole layer.", "the_layer_alone_in_rev-vdW-DF2": {"copies_by_their_bonds": {"C to 1 Rh (×5)": 3}}, "search": "The learned potential PET-MAD began 18 scans and 40 guesses with the bonds half made, tried tops in 64 further arrangements of the spectators, and refined the lowest. DFT tried 3 of its lowest paths, and a lower one may exist. Moves between sites, of the spectators too, are taken to be faster than the step.", "known_errors": ["Against 15 barriers of small molecules on Ru, Rh, Ir and NiAl, derived from measurements (three are those of functionals that match molecular beams, one of them RPBE), the mean absolute error was 0.41 eV (46% of the mean size) in rev-vdW-DF2, 0.50 (55%) in r²SCAN+rVV10, 0.35 (39%) in optB88-vdW and 0.16 (18%) in RPBE. On average rev-vdW-DF2 put the 7 from the gas 0.56 eV (77%) too low, the 5 splittings on the surface 0.29 eV (31%) too low and the 3 recombinations 0.28 eV (22%) too high. In rev-vdW-DF2, 29 differences between them of over 0.2 eV (0.87 on average) were 58% off, and 86% had the right sign. So rev-vdW-DF2 missed our pass mark (0.2 eV and 25%, with differences under 50% off and 85% right in sign). RPBE met it. Trends between faces are barely tested. No measured case had a halogen, a precursor or a large ligand, or was on Mo or a silicide.", "That check is of clean faces. Among spectators only two values were checked, water's binding among O on Ru and CO's barrier to burning among O on Rh (with 0.44 of a layer, against the measured 0.5), and the mean absolute error was 0.18 eV (20% of the mean size) in rev-vdW-DF2, 0.33 (37%) in r²SCAN+rVV10, 0.18 (21%) in optB88-vdW and 0.27 (30%) in RPBE. These are too few for a pass.", "A lower arrangement may exist. A fragment that is no step's reactant has seldom had such a start.", "Of 161 random states and tops on covered faces, a search twice as long from another seed found one lower by over 0.1 eV for 29 (18%), by 1.12 eV at most, and only a higher one for 25. It found one for 1 of the 2 that had none.", "In 14 random cases with no spin in the narrower cells, VASP's r²SCAN+rVV10 gave the saddles' heights over their two ends within 0.008 eV of this program's on average (1.0% of their mean size), and 0.04 eV at worst."], "outcome": "The top is a saddle that was converged on DFT's forces, with a negative curvature along its mode. DFT relaxations from its two sides gave the structures before and after it. Those could stop at 0.05 eV/Å, so either may be a shelf and no true minimum.", "top_above_the_reactants_eV": {"covered": {"rev-vdW-DF2": 0.71, "r²SCAN+rVV10": 0.64, "optB88-vdW": 0.82, "RPBE": 1.2, "range": "0.56 eV, 66% of their mean size (0.18 eV without RPBE)"}, "clean": {"rev-vdW-DF2": 0.68, "r²SCAN+rVV10": 0.63, "optB88-vdW": 0.78, "RPBE": 0.92}}, "top_above_the_free_molecule_eV": {"covered": {"rev-vdW-DF2": 0.02, "r²SCAN+rVV10": -0.21, "optB88-vdW": 0.01, "RPBE": 1.48, "range": "1.69 eV, 393% of their mean size (0.23 eV without RPBE)", "signs": "differ, but only by RPBE's"}, "clean": {"rev-vdW-DF2": -0.15, "r²SCAN+rVV10": -0.4, "optB88-vdW": -0.11, "RPBE": 0.98}}, "rise_of_the_top_from_the_clean_face_eV": {"rev-vdW-DF2": 0.17, "r²SCAN+rVV10": 0.19, "optB88-vdW": 0.13, "RPBE": 0.51, "range": "0.38 eV, 152% of their mean size (0.06 eV without RPBE)", "signs": "agree"}, "rates": {"about": "By transition-state theory, at kT/h over the highest in free energy of the top and the two sides, with no tunnelling, diffusion or count of equivalent paths. Where two fragments meet, a constant is per site, and is to be multiplied by both coverages. The adsorbate's atoms vibrate harmonically on a rigid slab, with imaginary modes and those under 50 cm⁻¹ raised to that, which understates the entropy of what is loosely bound. They leave out the layer's own vibrations and the entropy of its arrangements. The products apart have no energy here, so no rise to them is counted.", "°C": [200, 300, 400], "forward": {"rev-vdW-DF2_zero_point_change_to_the_top_eV": -0.17, "rev-vdW-DF2_prefactor_over_the_top_at_300_°C_per_s": "1.4e+12", "log10_rate_constant_per_s": {"rev-vdW-DF2": [6.3, 7.4, 8.1], "r²SCAN+rVV10": [7.1, 8.0, 8.7], "optB88-vdW": [5.2, 6.4, 7.3], "RPBE": [1.1, 3.1, 4.5], "range": [6.0, 4.9, 4.2], "range_without_RPBE": [1.9, 1.6, 1.4]}}, "from_the_gas": {"about": "Of an ideal gas that is trapped at every collision, and then either leaves or takes this step, on 15 sites a nm². It assumes a free way to where the path begins, which may be a ready hole in the layer, so the real chance may be orders of magnitude lower.", "collisions_per_site_and_s_at_10_Pa": [10000.0, 9500.0, 8700.0], "log10_chance_per_collision_if_the_way_in_is_free": {"rev-vdW-DF2": [-3.4, -3.5, -3.5], "r²SCAN+rVV10": [-0.9, -1.4, -1.7], "optB88-vdW": [-3.3, -3.4, -3.4], "RPBE": [-18.9, -16.3, -14.4], "range": [18.0, 14.9, 12.7], "range_without_RPBE": [2.5, 2.1, 1.8]}}}, "in_rev-vdW-DF2": {"apart": {"CH3CH(CH3)OH*": "O to 1 Rh", "H*": "H to 3 Rh"}, "along_the_path": {"before": {"eV_against_the_top_on_the_structures_mesh": -0.67, "parting_C7–H10_Å": 1.11, "bonded": "no bond to the slab"}, "top": {"eV_against_the_top_on_the_structures_mesh": 0.0, "parting_C7–H10_Å": 1.52, "bonded": "C to 1 Rh; H to 1 Rh"}, "after": {"eV_against_the_top_on_the_structures_mesh": -0.54, "parting_C7–H10_Å": 2.47, "bonded": "C to 1 Rh; H to 3 Rh; O to 1 Rh"}}, "at_the_top": {"bonds_to_the_slab_Å": {"C7–Rh(s)": [2.24], "H10–Rh(s)": [1.66]}, "own_bonds_Å": {"C1–C5": 1.52, "C5–C7": 1.52, "C5–O11": 1.45}, "bader_charge_e": -0.08, "bader_charges_e": {"C1": 0.01, "C5": 0.47, "C7": -0.14, "O11": -1.04}, "work_function_eV": {"the_layer_alone": 4.02, "with_it": 3.76}, "wavenumbers_cm-1": "959i 70 78 95 116 158 240 311 346 374 408 529 604 742 791 901 952 989 1065 1113 1125 1218 1271 1332 1359 1383 1414 1431 1724 2847 2865 2925 2972 2977 3014 3341", "to_the_nearest_spectators_Å": ["H3–H(l) 2.41", "O11–H(l) 2.63", "H4–H(l) 2.72"], "structure_Å": "C1 0.00 0.00 3.23; H2 0.52 0.77 3.82; H3 0.55 -0.14 2.28; H4 0.03 -0.94 3.80; C5 -1.43 0.40 2.95; H6 -1.94 0.60 3.91; C7 -2.26 -0.65 2.21; H8 -2.18 -1.62 2.72; H9 -3.32 -0.37 2.20; H10 -1.27 -1.13 1.16; O11 -1.38 1.67 2.24; H12 -2.30 1.95 2.00; Rh(s) -2.32 -0.66 -0.03; H(l) 2.82 -0.90 2.52; H(l) 1.02 2.74 2.37; H(l) 1.71 -2.65 2.51"}}, "notes": ["Some of the clean face's values are from a cell of another width.", "In RPBE the reactant lies above the free molecule at this structure, so barriers and rates from that state mean little there."], "doubts": ["The barrier to getting through the layer from the gas has no estimate here, and may be what limits this step."], "run_times": ["a search for a fragment's layers with the learned potential PET-MAD (160 atoms): 1,438 s on 16 vCPUs (AMD EPYC).", "anneals by molecular dynamics, and relaxations with a learned potential, and not DFT (130 atoms): 100 s on one shared H100.", "relaxations with a learned potential, and not DFT (130 atoms): 1 s on one shared H100.", "rev-vdW-DF2 relaxation of a slab in our DFT code, 4 runs (130 atoms): 118 to 147 s each on 16 vCPUs (AMD EPYC).", "rev-vdW-DF2 single point on a slab in our DFT code, with a search for lower electronic states, 3 runs (130 to 142 atoms): 117 to 3,077 s each on 16 vCPUs (AMD EPYC, Intel Xeon).", "a search for a fragment's poses with the learned potential PET-MAD (112 atoms): 1,099 s on 16 vCPUs (AMD EPYC).", "a search for a step's saddles with the learned potential PET-MAD, 2 runs (112 to 142 atoms): 1,062 to 1,803 s each on 16 vCPUs (Intel Xeon).", "a search for a fragment's poses among spectators with the learned potential PET-MAD (142 atoms): 814 s on 16 vCPUs (Intel Xeon).", "rev-vdW-DF2 search for a saddle and its ends in our DFT code, with the learned potential PET-MAD choosing the steps (142 atoms): 3,126 s on 16 vCPUs (Intel Xeon).", "r²SCAN+rVV10 single point on a slab in our DFT code, with a search for lower electronic states, 2 runs (130 to 142 atoms): 287 to 374 s each on 16 vCPUs (AMD EPYC).", "optB88-vdW single point on a slab in our DFT code, with a search for lower electronic states, 2 runs (130 to 142 atoms): 89 to 114 s each on 16 vCPUs (AMD EPYC).", "RPBE single point on a slab in our DFT code, with a search for lower electronic states, 2 runs (130 to 142 atoms): 79 to 124 s each on 16 vCPUs (AMD EPYC).", "rev-vdW-DF2 force constants of an adsorbate by finite differences in our DFT code, 2 runs (142 atoms): 1,775 to 4,678 s each on 16 vCPUs (AMD EPYC, Intel Xeon)."]}